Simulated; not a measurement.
{"material": "amorphous SiO₂/largely crystalline HfO₂ with an oxide layer of 75% Ba and 25% Sr", "family": "dipole layers between amorphous silica and largely crystalline hafnia", "design": {"dopant": "Sr", "codopant": "Ba", "share": 75}, "added_cations_1e14_per_cm2": {"Ba": 5.44, "Sr": 1.81}, "method": "Learned potentials made this structure. NEP89 quenched the two films, and PET-MAD relaxed them, and then, with every mass set to 25 u, melted the middle of the stack at 5000 K, held it at 3200 K for 4.5 ps, cooled it to 1400 K in 9 ps and then to 100 K, and relaxed it. r²SCAN at 500 eV (PAW, Γ point, dipole correction) then relaxed it for up to 12 steps, towards 0.12 eV/Å. Atoms tagged 0 stayed where the potentials put them, and those tagged 2 moved as one body. The undoped stacks' and crystalline oxides' values were calculated beforehand in the DFT code, with the same PAW files. A threshold shift is the vacuum step of a blank, which is the same stack with a layer of HfO₂, less this stack's.", "check_against_measurements": "This method missed its check: for six elements, differences between mean shifts were 0.32 V off, where 0.25 was allowed and predicting no change gives 0.44. That supports a large change's direction, and not its size. The other quantities are unchecked. No measured shift was compared for Ba. Measured with Sr alone, in other stacks: the most negative of five caps of unknown dose (Kirsch et al., Applied Physics Letters, 2008), whose shifts were 0.25 to 0.6 V in size (Sivasubramani et al., VLSI Symposium 2007).", "limits": "There is no silicon channel, gate metal or fixed charge, and the layer was put at the interface by hand. The potentials have no explicit long-range electrostatics. PET-MAD's energies favour large dipoles more than r²SCAN's do, so it probably exaggerates differences between layers. The slab's free faces can set its gap. The melt's height is fixed by an assumed volume for each oxide, which the added thickness mostly repeats.", "note": "This is one small glass. Its step scatters from glass to glass by 0.6 to 1.2 V, depending on the layer, so only the mean of many is a prediction. A state's shares are as the DFT code divides it among the atoms, and another division would give other shares.", "zero_of_the_shifts": "The blank only adds HfO₂ to HfO₂, which should shift nothing, yet its vacuum step lies 0.26 ± 0.05 V from that of the stack with no layer, for an unknown cause. So the zero of these shifts is unsure by about that much, and those from the blank were mostly more negative than the measured ones.", "threshold_shift_of_all_cells_V": {"mean": -1.369, "standard_error": 0.078, "cells": 128, "mean_from_the_stack_with_no_layer": -1.104}, "r2SCAN": {"vacuum_step_hafnia_less_silica_eV": -0.174, "slab_gap_eV": 3.836, "highest_filled_state_shares": {"O": 0.95, "Si": 0.01, "Hf": 0.01, "Sr": 0.0, "Ba": 0.02}, "lowest_empty_state_shares": {"O": 0.65, "Si": 0.12, "Hf": 0.04, "Sr": 0.1, "Ba": 0.09}, "threshold_shift_V": -2.211, "largest_force_left_eV_per_angstrom": 0.09, "dopants": {"Ba": {"effective_coordination_number": 5.33, "oxygen_bond_angstrom": 2.676, "share_of_its_oxygens_on_Si": 0.58, "share_of_its_oxygens_on_Hf": 0.42}, "Sr": {"effective_coordination_number": 4.63, "oxygen_bond_angstrom": 2.512, "share_of_its_oxygens_on_Si": 0.89, "share_of_its_oxygens_on_Hf": 0.11}}, "Si_O_Si_bridges": 41, "oxygens_on_one_Si": 13, "O_O_bonds": 0}, "structure_from_the_learned_potentials": {"cell_angstrom": [10.5, 10.5, 30.0], "elements": "O Si Si Si O O O Si O O O Si Si O Si O Si Si Si O Si O O Si O O O Si Si O O O O O Si O O Si O O Si O O O O Si O O Si O O O O Si O Si O O O Si Si O O Si O O O O O O O O Hf O O Hf O O O O Hf O O Hf Hf O Hf O O O Hf O Hf O O O O O Hf O Hf O O O Hf O O Hf O O Hf Hf O O Hf O O O O Hf Hf O O O O Hf O Hf O O Hf O O O Hf O O O Hf O Hf O O Hf Sr Ba O Ba Ba O O Ba O O O Ba O Sr Ba O", "tags": "1110001111100100011011100101100111000101100000110010101100000111001000012121221112122112221111122121211122121111212222112211112222121122222211211111111111111111", "positions_angstrom": [[4.068, 7.278, 12.843], [4.712, 6.008, 13.704], [6.41, 7.347, 9.357], [1.159, 3.825, 6.177], [6.919, 7.622, 6.192], [6.469, 1.469, 6.414], [10.345, 4.332, 10.2], [9.181, 3.708, 11.154], [0.741, 1.025, 13.5], [0.832, 3.624, 14.195], [2.932, 8.202, 10.694], [8.874, 3.632, 6.502], [10.361, 4.846, 8.677], [3.381, 1.663, 12.973], [3.841, 4.795, 5.98], [1.033, 4.197, 7.763], [7.846, 0.888, 7.091], [8.116, 1.266, 10.122], [4.112, 9.232, 10.227], [4.77, 3.497, 5.581], [7.315, 6.063, 11.97], [9.684, 0.903, 10.168], [10.129, 9.213, 13.091], [8.081, 8.376, 7.076], [1.217, 0.791, 8.413], [8.409, 4.822, 12.037], [1.856, 8.238, 7.594], [5.182, 10.459, 15.558], [0.402, 0.022, 9.603], [8.982, 2.022, 6.795], [10.392, 9.069, 9.046], [6.008, 5.505, 12.757], [5.499, 8.412, 10.16], [5.157, 6.66, 15.081], [2.26, 1.358, 7.311], [3.602, 4.779, 7.58], [3.718, 9.927, 8.804], [10.368, 2.43, 13.713], [2.317, 4.683, 5.388], [8.091, 2.928, 10.252], [3.685, 0.122, 12.899], [7.567, 8.204, 8.636], [1.594, 2.268, 6.162], [10.159, 4.002, 5.55], [4.715, 6.122, 5.659], [6.066, 3.047, 6.464], [3.781, 4.704, 13.714], [7.161, 0.802, 11.284], [0.318, 7.854, 8.07], [0.245, 6.421, 8.843], [1.182, 10.364, 11.037], [8.157, 9.908, 6.535], [2.359, 9.428, 12.988], [4.162, 3.597, 8.522], [10.068, 2.807, 12.123], [2.669, 7.776, 12.244], [7.372, 3.883, 5.94], [3.384, 2.216, 8.123], [7.768, 0.681, 8.677], [3.17, 9.232, 7.428], [5.41, 7.195, 6.669], [3.988, 3.829, 10.102], [6.966, 6.247, 10.394], [0.795, 10.172, 12.624], [5.585, 6.609, 8.184], [2.811, 0.039, 6.534], [4.319, 10.312, 11.416], [9.612, 7.793, 6.949], [8.996, 4.578, 7.825], [4.389, 8.449, 6.737], [5.712, 3.369, 8.036], [5.314, 9.124, 16.486], [4.28, 0.019, 24.183], [7.537, 7.027, 18.584], [5.752, 0.02, 22.798], [3.283, 0.028, 20.594], [2.987, 8.777, 24.556], [8.272, 7.018, 22.604], [6.679, 0.534, 15.339], [10.253, 10.232, 19.718], [0.674, 1.605, 19.125], [8.275, 3.519, 22.605], [10.004, 7.418, 19.517], [4.28, 3.52, 24.186], [6.864, 5.272, 23.09], [8.004, 7.538, 15.948], [0.706, 5.412, 19.313], [5.747, 7.021, 22.796], [0.181, 1.769, 24.606], [0.18, 8.771, 24.609], [5.663, 4.975, 18.915], [4.163, 1.058, 16.137], [8.163, 3.467, 20.517], [7.151, 3.493, 18.83], [9.479, 5.051, 20.246], [3.026, 0.021, 22.598], [5.428, 8.768, 24.611], [1.902, 8.76, 20.93], [9.532, 3.519, 24.186], [2.186, 0.054, 18.84], [1.613, 5.274, 23.084], [1.562, 3.572, 18.982], [7.126, 1.704, 20.989], [4.282, 1.734, 20.451], [1.617, 1.772, 23.083], [0.496, 7.023, 22.793], [9.515, 2.1, 20.097], [6.867, 1.77, 23.091], [4.429, 8.94, 20.349], [0.113, 8.638, 17.195], [9.232, 7.237, 17.469], [8.244, 6.935, 20.476], [5.752, 3.521, 22.799], [6.989, 5.32, 20.864], [1.616, 8.772, 23.082], [0.501, 0.022, 22.793], [0.178, 5.271, 24.609], [5.425, 5.271, 24.612], [1.806, 1.777, 20.953], [3.177, 3.49, 20.39], [9.53, 7.02, 24.186], [8.278, 0.014, 22.606], [1.806, 5.248, 20.974], [0.085, 1.896, 17.299], [4.33, 5.243, 20.585], [8.353, 0.134, 20.348], [3.024, 3.522, 22.602], [9.534, 0.018, 24.185], [8.238, 5.272, 24.56], [8.241, 1.772, 24.561], [6.007, 7.218, 16.808], [2.984, 5.276, 24.555], [10.209, 5.543, 17.373], [4.236, 3.645, 18.568], [6.865, 8.77, 23.089], [3.02, 7.03, 22.6], [0.499, 3.522, 22.794], [2.988, 1.773, 24.555], [4.277, 7.022, 24.184], [5.428, 1.77, 24.612], [1.02, 8.839, 19.042], [4.838, 6.843, 18.557], [8.238, 8.77, 24.562], [3.554, 7.128, 20.328], [10.009, 6.938, 13.782], [7.327, 9.687, 13.134], [2.056, 6.994, 18.933], [9.083, 0.106, 16.267], [5.521, 2.888, 11.881], [1.49, 6.759, 12.48], [7.985, 7.302, 12.658], [5.615, 1.307, 18.334], [9.035, 2.16, 14.523], [4.701, 10.012, 13.995], [7.776, 0.095, 18.528], [2.766, 3.126, 15.968], [6.284, 5.21, 17.008], [2.119, 4.122, 12.054], [8.514, 3.666, 16.597], [7.543, 8.78, 20.91]]}, "structure_after_r2SCAN": {"cell_angstrom": [10.5, 10.5, 30.0], "elements": "O Si Si Si O O O Si O O O Si Si O Si O Si Si Si O Si O O Si O O O Si Si O O O O O Si O O Si O O Si O O O O Si O O Si O O O O Si O Si O O O Si Si O O Si O O O O O O O O Hf O O Hf O O O O Hf O O Hf Hf O Hf O O O Hf O Hf O O O O O Hf O Hf O O O Hf O O Hf O O Hf Hf O O Hf O O O O Hf Hf O O O O Hf O Hf O O Hf O O O Hf O O O Hf O Hf O O Hf Sr Ba O Ba Ba O O Ba O O O Ba O Sr Ba O", "tags": "1110001111100100011011100101100111000101100000110010101100000111001000012121221112122112221111122121211122121111212222112211112222121122222211211111111111111111", "positions_angstrom": [[4.253, 7.094, 12.848], [4.924, 5.797, 13.645], [6.44, 7.319, 9.352], [1.159, 3.825, 6.177], [6.919, 7.622, 6.192], [6.469, 1.469, 6.414], [10.45, 4.284, 10.168], [9.313, 3.666, 11.148], [1.121, 0.958, 13.302], [0.95, 3.464, 14.191], [3.079, 8.104, 10.701], [8.874, 3.632, 6.502], [10.361, 4.846, 8.677], [3.783, 1.437, 13.27], [3.841, 4.795, 5.98], [1.033, 4.197, 7.763], [7.846, 0.888, 7.091], [8.161, 1.247, 10.119], [4.174, 9.213, 10.213], [4.77, 3.497, 5.581], [7.455, 6.042, 11.896], [9.708, 0.786, 10.25], [10.457, 9.105, 13.09], [8.081, 8.376, 7.076], [1.217, 0.791, 8.413], [8.631, 4.86, 11.996], [1.856, 8.238, 7.594], [5.633, 10.04, 15.485], [0.453, -0.013, 9.612], [8.982, 2.022, 6.795], [10.392, 9.069, 9.046], [6.205, 5.359, 12.658], [5.563, 8.404, 10.145], [5.463, 6.281, 15.044], [2.26, 1.358, 7.311], [3.602, 4.779, 7.58], [3.718, 9.927, 8.804], [10.614, 2.233, 13.606], [2.317, 4.683, 5.388], [8.209, 2.906, 10.25], [4.036, -0.081, 12.971], [7.567, 8.204, 8.636], [1.594, 2.268, 6.162], [10.159, 4.002, 5.55], [4.715, 6.122, 5.659], [6.066, 3.047, 6.464], [3.987, 4.501, 13.559], [7.155, 0.823, 11.247], [0.318, 7.854, 8.07], [0.245, 6.421, 8.843], [1.352, 10.242, 10.951], [8.157, 9.908, 6.535], [2.635, 9.287, 12.976], [4.162, 3.597, 8.522], [10.217, 2.75, 12.076], [2.877, 7.638, 12.248], [7.372, 3.883, 5.94], [3.384, 2.216, 8.123], [7.768, 0.681, 8.677], [3.17, 9.232, 7.428], [5.41, 7.195, 6.669], [3.983, 3.833, 10.095], [7.056, 6.196, 10.325], [1.11, 10.039, 12.559], [5.585, 6.609, 8.184], [2.811, 0.039, 6.534], [4.392, 10.314, 11.373], [9.612, 7.793, 6.949], [8.996, 4.578, 7.825], [4.389, 8.449, 6.737], [5.712, 3.369, 8.036], [5.869, 8.674, 16.326], [5.018, -0.437, 23.978], [8.199, 6.524, 18.421], [6.49, -0.436, 22.594], [3.987, -0.44, 20.386], [3.725, 8.321, 24.351], [9.01, 6.563, 22.399], [7.103, 0.206, 15.316], [10.947, 9.79, 19.491], [1.393, 1.149, 18.915], [9.013, 3.064, 22.4], [10.694, 6.978, 19.316], [5.018, 3.064, 23.981], [7.602, 4.817, 22.885], [8.63, 7.084, 15.774], [1.406, 4.972, 19.114], [6.485, 6.565, 22.591], [0.919, 1.314, 24.402], [0.918, 8.315, 24.404], [6.372, 4.557, 18.744], [4.582, 0.563, 16.113], [8.878, 3.017, 20.312], [7.863, 3.09, 18.613], [10.204, 4.603, 20.082], [3.764, -0.435, 22.393], [6.166, 8.313, 24.406], [2.593, 8.298, 20.711], [10.27, 3.064, 23.982], [2.881, -0.413, 18.633], [2.351, 4.818, 22.879], [2.262, 3.133, 18.765], [7.85, 1.259, 20.774], [4.971, 1.275, 20.251], [2.355, 1.316, 22.878], [1.234, 6.567, 22.588], [10.202, 1.661, 19.803], [7.605, 1.314, 22.886], [5.124, 8.466, 20.18], [0.733, 8.22, 16.996], [9.882, 6.806, 17.31], [8.962, 6.469, 20.294], [6.49, 3.065, 22.594], [7.702, 4.854, 20.667], [2.354, 8.316, 22.877], [1.239, -0.434, 22.588], [0.916, 4.816, 24.404], [6.163, 4.815, 24.407], [2.501, 1.332, 20.731], [3.89, 3.043, 20.184], [10.268, 6.565, 23.981], [9.016, -0.442, 22.401], [2.536, 4.828, 20.758], [0.861, 1.418, 17.043], [5.05, 4.804, 20.398], [9.057, -0.327, 20.156], [3.762, 3.066, 22.397], [10.272, -0.438, 23.98], [8.976, 4.817, 24.355], [8.979, 1.316, 24.356], [6.574, 6.784, 16.645], [3.722, 4.82, 24.35], [10.865, 5.126, 17.215], [4.953, 3.22, 18.399], [7.603, 8.315, 22.884], [3.758, 6.574, 22.395], [1.237, 3.067, 22.589], [3.726, 1.317, 24.35], [5.015, 6.566, 23.979], [6.166, 1.314, 24.407], [1.718, 8.392, 18.812], [5.506, 6.409, 18.367], [8.976, 8.314, 24.357], [4.216, 6.667, 20.155], [10.083, 6.797, 13.693], [7.833, 9.817, 13.062], [2.743, 6.547, 18.708], [9.67, -0.298, 16.179], [5.531, 2.803, 11.868], [1.67, 6.648, 12.466], [8.074, 7.324, 12.547], [6.31, 0.93, 18.129], [9.322, 1.72, 14.357], [5.132, 9.674, 13.884], [8.413, -0.429, 18.36], [3.099, 2.6, 15.836], [6.932, 4.79, 16.775], [2.187, 4.205, 12.028], [9.101, 3.379, 16.376], [8.273, 8.319, 20.72]]}, "run_times": ["melt and quench of 2 cells with the learned potential PET-MAD, 64 runs (160 atoms): 3,698 to 8,943 s each on 4 vCPUs (AMD EPYC, Intel Xeon).", "r²SCAN relaxation, 128 runs (160 atoms): 133 to 767 s each on 16 vCPUs (AMD EPYC, Intel Xeon).", "HSE06 single point, 4 runs (160 atoms): 456 to 1,087 s each on 16 vCPUs (AMD EPYC, Intel Xeon)."]}